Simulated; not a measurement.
{"series": "Loss of H from MH2Br as a radical, in the gas", "what_changes": "the central atom, M", "about": "These values are gathered from the members' own records, and the series may have further members that aren't given here. A pair of members is compared in the methods that have both. The methods disagree on it if two put it in opposite orders, each by more than any stated margin, and it's otherwise too close to tell if one is within that margin. Signs are counted likewise. A percentage is null where the mean size is within the margin. Agreement between methods doesn't show that they're right.", "quantities": [{"quantity": "the reaction's enthalpy at 298 K, in kJ/mol", "methods_and_checks": ["Single points, in Gaussian bases, on PBE0-D3(BJ) structures, with shared vibrational and spin–orbit terms. CCSD(T) is in a triple-zeta basis, with MP2's correction to quadruple zeta. A member may never have been made. The check that follows covers only the members that are marked as within it. On 36 measured main-group bond enthalpies (nearly all to H, halogens or alkyls, and none of them to Ga or In), ωB97M-V is off by a mean of 10 kJ/mol (3.1%), and passes the marks that were set beforehand."], "members": [{"member": "BH2Br", "ωB97M-V": 441.1, "PBE0-D3(BJ)": 418.6, "r²SCAN-D4": 414.0, "ωB97M(2)": 437.8, "CCSD(T)": 435.0}, {"member": "AlH2Br", "ωB97M-V": 353.1, "PBE0-D3(BJ)": 327.4, "r²SCAN-D4": 330.9, "ωB97M(2)": 350.1, "CCSD(T)": 350.3}, {"member": "GaH2Br", "ωB97M-V": 324.5, "PBE0-D3(BJ)": 310.9, "r²SCAN-D4": 313.5, "ωB97M(2)": 327.6, "CCSD(T)": 330.7}, {"member": "InH2Br", "ωB97M-V": 291.4, "PBE0-D3(BJ)": 274.5, "r²SCAN-D4": 274.9, "ωB97M(2)": 289.2, "CCSD(T)": 288.8}, {"member": "NH2Br", "ωB97M-V": 392.4, "PBE0-D3(BJ)": 375.8, "r²SCAN-D4": 368.3, "ωB97M(2)": 392.2, "CCSD(T)": 390.4}], "agreement": {"margin": 4.0, "all methods": {"on_each_member's_sign": {"agree": 5, "disagree": 0}, "on_each_pair's_order": {"agree": 10, "disagree": 0}}, "PBE0-D3(BJ) against ωB97M-V": {"on_each_member's_sign": {"agree": 5, "disagree": 0}, "on_each_pair's_order": {"agree": 10, "disagree": 0}, "mean_difference": -19.1, "mean_absolute_difference_as_percent_of_the_mean_size": 5.3, "mean_absolute_difference_in_changes_between_members_as_percent_of_their_mean_size": 8.2}, "r²SCAN-D4 against ωB97M-V": {"on_each_member's_sign": {"agree": 5, "disagree": 0}, "on_each_pair's_order": {"agree": 10, "disagree": 0}, "mean_difference": -20.2, "mean_absolute_difference_as_percent_of_the_mean_size": 5.6, "mean_absolute_difference_in_changes_between_members_as_percent_of_their_mean_size": 10.8}, "ωB97M(2) against ωB97M-V": {"on_each_member's_sign": {"agree": 5, "disagree": 0}, "on_each_pair's_order": {"agree": 10, "disagree": 0}, "mean_difference": -1.12, "mean_absolute_difference_as_percent_of_the_mean_size": 0.7, "mean_absolute_difference_in_changes_between_members_as_percent_of_their_mean_size": 4.2}, "CCSD(T) against ωB97M-V": {"on_each_member's_sign": {"agree": 5, "disagree": 0}, "on_each_pair's_order": {"agree": 10, "disagree": 0}, "mean_difference": -1.46, "mean_absolute_difference_as_percent_of_the_mean_size": 1.1, "mean_absolute_difference_in_changes_between_members_as_percent_of_their_mean_size": 6.9}}}, {"quantity": "the length of the bond that breaks, in Å", "methods_and_checks": ["Relaxed in PBE0-D3(BJ), in the DFT code. On 33 measured gas-phase bond lengths, PBE0-D3(BJ) is off by a mean of 0.009 Å (0.5%), and passes the marks that were set beforehand."], "members": [{"member": "BH2Br", "PBE0-D3(BJ)": 1.188}, {"member": "AlH2Br", "PBE0-D3(BJ)": 1.574}, {"member": "GaH2Br", "PBE0-D3(BJ)": 1.541}, {"member": "InH2Br", "PBE0-D3(BJ)": 1.708}, {"member": "NH2Br", "PBE0-D3(BJ)": 1.016}]}]}